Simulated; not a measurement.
{"formula": "HfVGa", "space_group": "Imma", "property": "magnetic ground state among collinear orders", "method": {"name": "r²SCAN", "program": "dft", "known_error": "On metals of V to Ni other than oxides and halides in our tests, it told rightly whether a magnet has a net moment or is an antiferromagnet in 82 of 96, made strong magnets' net moments 14% too large on average, and gave moments to 13 of 22 that have no magnetic order. Its competing phases and elements may have used any of our builds. Put on one zero, their energies agreed within 0.13 meV per atom in nine of ten, but about one magnetic run in fifty ended in another state."}, "notes": ["The moments are spins alone, and a site's is that within a sphere whose radius is about 0.4 of its atom's shortest bond.", "The values with spin–orbit coupling rest on a further run, with no atom moved and the spins started along c. All the others leave it out.", "The polarisation is averaged over about 0.1 eV.", "Moments that are too large can reverse the polarisation's sign, as they do in iron.", "In our tests r²SCAN made most magnetic metals' net moments too large, a few by over half. A weak moment can be several times too large, and even a large one may not be real.", "r²SCAN's large moments on V made several metals' volumes over 5% too large in our tests."], "caution": "Some of these results are doubtful; see the notes after them.", "values": {"magnetic_order": "ferrimagnetic", "kind_of_order_is_decided_in_this_method": true, "net_moment_μB_per_formula_unit": 0.28, "magnetisation_T": 0.064, "site_moments_μB": {"Hf": 0.15, "V": [1.61, -1.58]}, "spin_polarisation_at_fermi_level_percent": 10, "with_spin_orbit": {"sizes_of_spin_moments_μB": {"V": 1.58}, "net_spin_moment_μB_per_formula_unit": 0.22}, "without_it_on_the_same_k_points": {"sizes_of_spin_moments_μB": {"V": 1.59}, "net_spin_moment_μB_per_formula_unit": 0.27}, "list_of_orders": [{"order": "the ground state's order (spins opposed in all of the V–V pairs at 2.58 Å and none at 4.56 Å)", "energy_meV_per_magnetic_atom": -109}, {"order": "spins opposed in all of the V–V pairs at 2.58 Å and all at 4.56 Å", "energy_meV_per_magnetic_atom": -84}, {"order": "spins opposed in half of the V–V pairs at 2.58 Å and half at 4.56 Å (0.8 to 1.3 μB on V)", "energy_meV_per_magnetic_atom": -17.9}, {"order": "spins opposed in none of the V–V pairs at 2.58 Å and all at 4.56 Å (0.8 μB on V)", "energy_meV_per_magnetic_atom": -14.8}, {"order": "parallel spins (0.3 μB on V)", "energy_meV_per_magnetic_atom": 0}]}, "structure": {"cell": {"a": 5.162, "b": 5.258, "c": 7.463}, "sites": [["Hf", "4e", 0, 0.25, 0.6144], ["V", "4c", 0.25, 0.25, 0.25], ["Ga", "4a", 0, 0, 0]], "relaxed_in": "r²SCAN", "starting_structure": "a calculated one from the Alexandria database"}, "ground_state": {"method": "r²SCAN", "program": "dft", "energy_above_hull_meV_per_atom": 39}, "notes_on_the_results": {"notes": ["By their coarse meshes of k-points, the list's energies can be several meV off.", "Another structure of this formula, one built by analogy with a form of HfVSi, in space group P4/nmm, lies 24 meV per atom below the crystal.", "Spins are opposed in all of the V–V pairs at 2.58 Å.", "This is the lowest state found from 22 collinear starts. The list's distances and energies, per V, are from rougher runs with fewer k-points, on one structure close to the final one. With the two compared states relaxed and with the full k-points, this state lies 85 meV per V below parallel spins.", "In its magnetic order, a distortion shifts atoms by up to 0.02 Å, which is averaged out in the structure that is given."]}}